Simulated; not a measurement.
{"material": "ZrO2 with Mg on 3.12% of the cation sites and compensating vacancies on 1.56% of the O sites, as a (001) film at -1% biaxial strain", "series": ["Fluorite oxides with 1 Mg on cation sites and 1 anion vacancy, in a cell of 32 formula units, as a (001) film at -1% strain: the host changes", "ZrO2 with 1 X on cation sites and 1 anion vacancy, in a cell of 32 formula units, as a (001) film at -1% strain: the element X changes", "ZrO2 with 1 Mg on cation sites and 1 anion vacancy, in a cell of 32 formula units, as a (001) film: the strain changes"], "method": "Plane-wave PAW DFT in our DFT code, with static nuclei, in a neutral periodic cell of 32 formula units, Zr31MgO63. Structures were searched with the learned potential PET-MAD, which also proposed the steps, and relaxed on r²SCAN+rVV10's forces at the k-point (¼, ¼, ¼). Values in r²SCAN, PBEsol and LDA are each relaxed again in that functional, on its own lattice, and HSE06's are single points on the r²SCAN+rVV10 structures. Energies, gaps and charges are taken on four k-points that include Γ, after a search for lower electronic states, which also tries spin in the main method, and in the others if the gap is narrow. A gap is between the last filled and the first empty level there, a defect's included. The smooth cutoff is centred at 570 eV, or 510 eV in HSE06. The film is a bulk cell with no surfaces, whose plane is held at this strain from the same composition's stress-free polar phase (positive is tensile). It can stretch and shear out of that plane. The polar phase's long axis is a, its polar and spacer layers alternate along b, and its polar axis is c. Space groups are those of the pure oxides. The starting state was tested for a plateau by relaxing its atoms further, towards 0.001 eV/Å, and then its cell if they moved, and any fall of over 0.5 meV per formula unit was kept. The reversed states and any minimum on a route weren't tested so. The cations are in one fixed quasi-random arrangement. Coordinations are Hoppe's effective ones, with their weighted bond lengths. The dopants' and vacancies' sites aren't searched again in the reversed state, so it can differ in energy. Uniform reversal is a climbing elastic band on which the rows of anions along c are held in step, as is the ions' net shift along a and b. The atoms are otherwise free. A barrier is its top over the starting state. That top wasn't tested for a second unstable direction, so a lower way may lie beside it. The polarisation is half the charge that a reversal moves along c, by Berry phases. Those phases, and the images' and the reversed state's energies, are at (¼, ¼, ¼). The steepest slope is the field along c at which the band's own path would run downhill throughout. Nothing is relaxed in a field, so it only estimates the intrinsic coercive field. Real films switch by nuclei and moving walls, at lower fields. The free path holds no atoms, and its barrier depends on the cell's size. It was searched with PET-MAD, on which its way between the saddles rests. The other methods have only the saddle that is highest in the main one.", "known_errors": ["The checks against measurements give mean differences, for r²SCAN+rVV10 unless another method is named. Our marks were set beforehand. A value's is in brackets, and changes between compositions or stresses have to be within 50% of their size, with 80% going the right way.", "The polarisation by the tetragonal route, against spontaneous ones inferred from Y-doped HfO2 films: 12% off on 3 values (mark 20%). This met our marks.", "That polarisation, against √3 times the remanent one of (111) HfO2 films with Ce, Y or Zr: 2.1 times as large on 5 values (mark 20%); the changes are 46% off; 2 of 2 go the right way. This missed our marks. A remanent value counts only the part of a film that is polar and switches.", "The steepest slope of a uniform reversal's energy against its polarisation, on the route where it's least, against the coercive fields along c of (111) HfO2 films with Ce, Y or Zr: 7.7 times as large on 5 values (mark 50%). This missed our marks. Films switch by nuclei and moving walls.", "Barriers have no measured values. Other dopants weren't checked, nor the effects of vacancies or strain.", "VASP's r²SCAN+rVV10 differs by 4% on 22 barriers (of 74 meV per formula unit on average).", "In undoped crystals, on 24 barriers (of 106 meV per formula unit on average), the differences from the RPA are 5% for r²SCAN+rVV10, 7% for r²SCAN, 5% for PBEsol, 9% for LDA and 12% for HSE06.", "The free path is searched twice, the second time harder, and the lower sound one is kept. ", "Our DFT code warns that the Berry phases' mesh is coarse, but 2×2×4 k-points changed 15 polarisations by 0.3% at most.", "Another quasi-random arrangement of the dopants changed 48 uniform barriers by 11% on average, and 37 meV per formula unit at most."], "doubts": ["Some of these results are doubtful; see the notes after them."], "starting_state": {"r²SCAN+rVV10": {"a_b_c_A": [5.209, 5.008, 5.126], "angles_deg": [89.9, 90.1, 90.0], "volume_per_cation_site_A3": 33.43, "by_element": {"Mg": {"coordination": 5.6, "bond_A": 2.105, "bader_charge_e": 1.77}, "Zr": {"coordination": 6.7, "bond_A": 2.135, "bader_charge_e": 2.69}, "O": {"coordination": 3.4, "bond_A": 2.134, "bader_charge_e": -1.35}}, "mean_anion_shifts_from_fluorite_A": {"tetragonal_along_a": 0.338, "polar_along_c": 0.282, "antipolar_along_c": 0.278}, "mean_stress_in_the_plane_GPa": -4.6}, "gap_eV": {"r²SCAN+rVV10": 4.02, "HSE06": 5.16}}, "uniform_reversal": {"by the tetragonal structure": {"motion": "The threefold oxygens go back through their fluorite sites, and the same layers end polar.", "barrier_meV_per_formula_unit": {"r²SCAN+rVV10": 32.8, "r²SCAN": 32.9, "PBEsol": 31.3, "HSE06": 31.6}, "polarisation_uC_per_cm2": {"r²SCAN+rVV10": 52.5, "r²SCAN": 51.0, "PBEsol": 53.1, "LDA": 54.2}, "steepest_slope_as_a_field_there_and_back_MV_per_cm": {"r²SCAN+rVV10": [8.8, 7.2], "r²SCAN": [8.5, 7.2], "PBEsol": [8.5, 6.9], "LDA": [8.0, 7.0]}, "reversed_state's_energy_meV_per_formula_unit": {"r²SCAN+rVV10": 8.7, "r²SCAN": 8.6, "PBEsol": 7.9, "LDA": 8.0}, "r²SCAN+rVV10": {"tetragonal_minimum": "yes", "anions'_mean_travel_against_the_cations_A": 0.555, "effective_charge_of_an_anion_over_that_travel_e": -2.01, "images": {"charge_switched_uC_per_cm2": [0.0, 6.9, 13.9, 20.7, 26.6, 39.4, 52.1, 63.7, 72.7, 79.4, 90.1, 98.2, 105.0], "energy_meV_per_formula_unit": [0.0, 5.9, 18.4, 28.4, 31.5, 22.8, 15.0, 21.8, 32.7, 25.7, 14.0, 8.7], "largest_force_left_eV_per_A": 0.03}}, "top": {"r²SCAN+rVV10": {"a_b_c_A": [5.209, 5.008, 5.124], "angles_deg": [90.0, 89.8, 90.0], "volume_per_cation_site_A3": 33.41, "by_element": {"Mg": {"coordination": 5.6, "bond_A": 2.103, "bader_charge_e": 1.77}, "Zr": {"coordination": 6.5, "bond_A": 2.132, "bader_charge_e": 2.69}, "O": {"coordination": 3.3, "bond_A": 2.132, "bader_charge_e": -1.35}}, "mean_anion_shifts_from_fluorite_A": {"tetragonal_along_a": 0.285, "polar_along_c": -0.13, "antipolar_along_c": -0.108}, "mean_stress_in_the_plane_GPa": -4.6}, "gap_eV": {"r²SCAN+rVV10": 4.33, "HSE06": 5.46}}}, "with the layers changing roles": {"motion": "The spacer layers turn polar as the polar ones turn into spacers. Halfway is the Pbcn structure, or the tetragonal one where the antipolar shift vanishes.", "barrier_meV_per_formula_unit": {"r²SCAN+rVV10": 44.4, "r²SCAN": 42.7, "PBEsol": 42.5, "LDA": 40.4, "HSE06": 41.1}, "polarisation_uC_per_cm2": {"r²SCAN+rVV10": 53.0, "r²SCAN": 51.1, "PBEsol": 53.2, "LDA": 54.4}, "steepest_slope_as_a_field_there_and_back_MV_per_cm": {"r²SCAN+rVV10": [8.8, 6.9], "r²SCAN": [8.7, 6.6], "PBEsol": [8.5, 6.5], "LDA": [8.9, 6.8]}, "reversed_state's_energy_meV_per_formula_unit": {"r²SCAN+rVV10": 22.1, "r²SCAN": 21.6, "PBEsol": 22.0, "LDA": 23.7}, "antipolar_shift_near_halfway_A": {"r²SCAN+rVV10": 0.0, "r²SCAN": 0.0, "PBEsol": 0.0, "LDA": 0.0}, "r²SCAN+rVV10": {"anions'_mean_travel_against_the_cations_A": 0.558, "effective_charge_of_an_anion_over_that_travel_e": -2.01, "images": {"charge_switched_uC_per_cm2": [0.0, 11.1, 22.1, 32.1, 41.0, 48.6, 52.9, 58.4, 65.3, 73.9, 82.8, 94.8, 106.0], "energy_meV_per_formula_unit": [0.0, 13.3, 30.2, 31.2, 23.4, 18.0, 17.2, 19.7, 27.2, 38.6, 44.3, 33.4, 22.1], "largest_force_left_eV_per_A": 0.04}}, "top": {"r²SCAN+rVV10": {"a_b_c_A": [5.209, 5.008, 5.131], "angles_deg": [90.5, 89.1, 90.0], "volume_per_cation_site_A3": 33.46, "by_element": {"Mg": {"coordination": 5.2, "bond_A": 2.087, "bader_charge_e": 1.77}, "Zr": {"coordination": 6.4, "bond_A": 2.127, "bader_charge_e": 2.69}, "O": {"coordination": 3.3, "bond_A": 2.128, "bader_charge_e": -1.35}}, "mean_anion_shifts_from_fluorite_A": {"tetragonal_along_a": 0.297, "polar_along_c": -0.147, "antipolar_along_c": 0.125}, "mean_stress_in_the_plane_GPa": -5.4}, "gap_eV": {"r²SCAN+rVV10": 4.26, "HSE06": 5.38}}}, "across the cation planes": {"motion": "The threefold oxygens go on through a plane of cations, by the Pbcm structure. That moves charge the opposite way to the other two routes.", "barrier_meV_per_formula_unit": {"r²SCAN+rVV10": 123.6, "r²SCAN": 132.8, "PBEsol": 128.7, "LDA": 129.6, "HSE06": 151.1}, "polarisation_uC_per_cm2": {"r²SCAN+rVV10": 64.7, "r²SCAN": 65.7, "PBEsol": 64.7, "LDA": 65.4}, "steepest_slope_as_a_field_there_and_back_MV_per_cm": {"r²SCAN+rVV10": [13.8, 13.8], "r²SCAN": [14.4, 14.4], "PBEsol": [14.4, 14.4], "LDA": [14.7, 14.7]}, "reversed_state's_energy_meV_per_formula_unit": {"r²SCAN+rVV10": 0.0, "r²SCAN": 0.0, "PBEsol": 0.0, "LDA": 0.0}, "r²SCAN+rVV10": {"anions'_mean_travel_against_the_cations_A": 0.697, "effective_charge_of_an_anion_over_that_travel_e": -1.97, "images": {"charge_switched_uC_per_cm2": [0.0, 8.4, 18.6, 31.8, 47.5, 64.7, 81.9, 97.6, 110.8, 121.0, 129.3], "energy_meV_per_formula_unit": [0.0, 7.8, 31.1, 68.6, 106.6, 123.4, 106.5, 68.3, 31.0, 7.8, 0.0], "largest_force_left_eV_per_A": 0.06}}, "top": {"r²SCAN+rVV10": {"a_b_c_A": [5.209, 5.008, 5.047], "volume_per_cation_site_A3": 32.91, "by_element": {"Mg": {"coordination": 5.0, "bond_A": 2.017, "bader_charge_e": 1.76}, "Zr": {"coordination": 6.0, "bond_A": 2.115, "bader_charge_e": 2.67}, "O": {"coordination": 3.1, "bond_A": 2.1, "bader_charge_e": -1.34}}, "mean_anion_shifts_from_fluorite_A": {"tetragonal_along_a": 0.354, "polar_along_c": 0.621, "antipolar_along_c": 0.621}, "mean_stress_in_the_plane_GPa": -3.6}, "gap_eV": {"r²SCAN+rVV10": 3.86, "HSE06": 4.94}}}}, "easiest_uniform_route": {"r²SCAN+rVV10": "by the tetragonal structure", "r²SCAN": "by the tetragonal structure", "PBEsol": "by the tetragonal structure", "HSE06": "by the tetragonal structure"}, "lowest_free_path_found": {"search": "PET-MAD relaxed 14 paths, towards 3 reversed states. The one that was kept, by its r²SCAN+rVV10 top, began as the route across the cation planes, taken by single rows of oxygen. It has 6 high summits in PET-MAD, of which r²SCAN+rVV10 refined 1.", "barrier_meV_per_formula_unit": {"r²SCAN+rVV10": 28.9, "r²SCAN": 29.9, "PBEsol": 28.2, "HSE06": 33.2}, "PET-MAD": {"deepest_well_on_the_way_under_both_polar_states_meV_per_formula_unit": 36}, "r²SCAN+rVV10": {"barrier_eV_per_cell": 0.92, "barrier_over_the_lowest_uniform_one": 0.88, "rows_of_oxygen_at_the_top": {"under a fifth of the way": 0, "on their way": 1, "over four fifths of the way": 7}}, "top": {"r²SCAN+rVV10": {"a_b_c_A": [5.209, 5.008, 5.128], "angles_deg": [91.5, 90.1, 90.0], "volume_per_cation_site_A3": 33.43, "by_element": {"Mg": {"coordination": 5.5, "bond_A": 2.087, "bader_charge_e": 1.77}, "Zr": {"coordination": 6.6, "bond_A": 2.133, "bader_charge_e": 2.68}, "O": {"coordination": 3.4, "bond_A": 2.129, "bader_charge_e": -1.35}}, "mean_anion_shifts_from_fluorite_A": {"tetragonal_along_a": 0.288, "polar_along_c": 0.903, "antipolar_along_c": 0.902}, "mean_stress_in_the_plane_GPa": -4.0}, "gap_eV": {"r²SCAN+rVV10": 4.03, "HSE06": 5.18}}}, "changes": {"from": "ZrO2 with Mg on 3.12% of the cation sites and compensating vacancies on 1.56% of the O sites, as a (001) film at 0% biaxial strain", "the barrier to uniform reversal by the tetragonal structure, in meV per formula unit": {"r²SCAN+rVV10": 0.3, "r²SCAN": 0.5, "PBEsol": -0.8, "LDA": -2.0, "HSE06": -0.6, "methods_agree_on_the_sign": "too close to tell"}, "the barrier to uniform reversal with the layers changing roles, in meV per formula unit": {"r²SCAN+rVV10": 3.7, "r²SCAN": 4.5, "PBEsol": 2.6, "LDA": 1.0, "HSE06": 3.4, "methods_agree_on_the_sign": "too close to tell"}, "the barrier to uniform reversal across the cation planes, in meV per formula unit": {"r²SCAN+rVV10": -3.6, "r²SCAN": -5.8, "PBEsol": -2.8, "LDA": 0.8, "HSE06": -6.4, "methods_agree_on_the_sign": "too close to tell"}, "the barrier on the lowest free path found, in meV per formula unit": {"r²SCAN+rVV10": -1.0, "r²SCAN": -0.6, "PBEsol": 0.5, "LDA": 0.0, "HSE06": 0.1, "methods_agree_on_the_sign": "too close to tell", "note": "The other case's record lists a doubt on this."}, "the polarisation that reverses by the tetragonal structure, in μC/cm²": {"r²SCAN+rVV10": 3.1, "r²SCAN": 3.5, "PBEsol": 3.0, "LDA": 2.5, "methods_agree_on_the_sign": "yes"}, "the polarisation that reverses across the cation planes, in μC/cm²": {"r²SCAN+rVV10": -0.9, "r²SCAN": -1.2, "PBEsol": -0.7, "LDA": -0.1, "methods_agree_on_the_sign": "too close to tell"}}, "r²SCAN+rVV10_structure_at_the_top_by_the_tetragonal_structure": {"cell_A": [[10.417, 0.0, 0.0], [0.0, 10.016, 0.0], [0.042, 0.006, 10.248]], "fractional_positions": {"Mg": "0.9951 0.0181 0.0432", "Zr": "0.9907 0.0045 0.5296; 0.0056 0.2407 0.2765; 0.0112 0.2360 0.7846; 0.9902 0.5062 0.0289; 0.9950 0.4933 0.5172; 0.0085 0.7539 0.2716; 0.0203 0.7311 0.7608; 0.2537 0.0031 0.2725; 0.2592 0.0068 0.7834; 0.2389 0.2447 0.0284; 0.2385 0.2467 0.5296; 0.2521 0.5055 0.2774; 0.2645 0.5064 0.7828; 0.2355 0.7522 0.0277; 0.2468 0.7520 0.5238; 0.4930 0.0067 0.0281; 0.4886 0.0079 0.5266; 0.5029 0.2476 0.2757; 0.5081 0.2519 0.7770; 0.4893 0.5087 0.0328; 0.4902 0.5031 0.5240; 0.5064 0.7470 0.2804; 0.5158 0.7464 0.7779; 0.7570 0.0030 0.2698; 0.7455 0.0123 0.7660; 0.7456 0.2415 0.0239; 0.7422 0.2527 0.5201; 0.7550 0.5040 0.2768; 0.7631 0.5071 0.7764; 0.7407 0.7451 0.0339; 0.7500 0.7504 0.5256", "O": "0.1434 0.1250 0.1579; 0.1025 0.1159 0.4030; 0.1420 0.1104 0.6521; 0.1103 0.1103 0.9059; 0.0835 0.3642 0.1301; 0.1530 0.3664 0.3851; 0.0798 0.3509 0.6272; 0.1690 0.3533 0.8725; 0.1393 0.6188 0.1470; 0.1035 0.6192 0.3962; 0.1499 0.6144 0.6488; 0.1123 0.6077 0.8971; 0.0935 0.8683 0.1310; 0.1616 0.8612 0.3763; 0.0903 0.8547 0.6182; 0.1525 0.8554 0.8698; 0.3918 0.1360 0.1480; 0.3509 0.1337 0.3984; 0.3913 0.1388 0.6495; 0.3590 0.1397 0.9003; 0.3333 0.3941 0.1267; 0.4047 0.3893 0.3778; 0.3327 0.3939 0.6272; 0.4194 0.3992 0.8767; 0.3887 0.6387 0.1521; 0.3545 0.6325 0.3985; 0.4012 0.6379 0.6496; 0.3608 0.6426 0.9010; 0.3406 0.8930 0.1249; 0.4086 0.8875 0.3827; 0.3384 0.8936 0.6294; 0.4180 0.8954 0.8747; 0.6414 0.1141 0.1452; 0.6019 0.1174 0.3946; 0.6393 0.1253 0.6435; 0.6052 0.1167 0.8957; 0.5840 0.3569 0.1241; 0.6522 0.3657 0.3791; 0.5849 0.3668 0.6287; 0.6719 0.3551 0.8707; 0.6373 0.6152 0.1542; 0.6054 0.6209 0.4042; 0.6521 0.6258 0.6535; 0.6121 0.6146 0.9032; 0.5894 0.8607 0.1300; 0.6622 0.8617 0.3791; 0.5964 0.8731 0.6333; 0.6787 0.8607 0.8799; 0.8868 0.1432 0.1530; 0.8527 0.1269 0.4014; 0.8893 0.1337 0.6493; 0.8593 0.1124 0.8987; 0.8297 0.3985 0.1195; 0.9010 0.3813 0.3772; 0.8318 0.3930 0.6235; 0.9171 0.3907 0.8767; 0.8897 0.6364 0.1498; 0.8535 0.6293 0.3987; 0.9017 0.6252 0.6426; 0.8662 0.6545 0.8937; 0.8434 0.8913 0.1215; 0.9063 0.8826 0.3887; 0.8522 0.8774 0.6568"}}, "notes_on_the_results": {"doubts": ["In PET-MAD the free path passes through a structure 36 meV per formula unit below both polar states. The barrier that is given counts from the start, and the climb out of that structure is larger."]}, "run_times": ["tighter r²SCAN+rVV10 relaxations of the phases in our DFT code, 6 runs (95 atoms): 39 to 129 s each on 8 vCPUs (AMD EPYC, Intel Xeon).", "one route's r²SCAN+rVV10 relaxations and elastic bands in our DFT code, with starts and steps from PET-MAD, 3 runs (95 atoms): 770 to 1,186 s each on 8 vCPUs (Intel Xeon).", "a search for paths with PET-MAD, and its r²SCAN+rVV10 saddles in our DFT code, 2 runs (95 atoms): 926 to 1,382 s each on 16 vCPUs (AMD EPYC, Intel Xeon).", "r²SCAN+rVV10 single points in our DFT code, with a search for lower electronic states and Bader charges (95 atoms): 1,296 s on 8 vCPUs (AMD EPYC 9755).", "the phases, bands and saddle relaxed again in r²SCAN, in our DFT code, with steps from PET-MAD (95 atoms): 1,345 s on 8 vCPUs (Intel Xeon).", "tighter r²SCAN relaxations of the phases in our DFT code (95 atoms): 301 s on 8 vCPUs (Intel Xeon).", "r²SCAN single points in our DFT code, with a search for lower electronic states (95 atoms): 724 s on 8 vCPUs (Intel Xeon).", "the phases, bands and saddle relaxed again in PBEsol, in our DFT code, with steps from PET-MAD (95 atoms): 913 s on 8 vCPUs (Intel Xeon).", "tighter PBEsol relaxations of the phases in our DFT code (95 atoms): 214 s on 8 vCPUs (Intel Xeon).", "PBEsol single points in our DFT code, with a search for lower electronic states (95 atoms): 160 s on 8 vCPUs (Intel Xeon).", "the phases, bands and saddle relaxed again in LDA, in our DFT code, with steps from PET-MAD (95 atoms): 1,133 s on 8 vCPUs (Intel Xeon).", "tighter LDA relaxations of the phases in our DFT code (95 atoms): 163 s on 8 vCPUs (Intel Xeon).", "LDA single points in our DFT code, with a search for lower electronic states (95 atoms): 152 s on 8 vCPUs (AMD EPYC 9755).", "HSE06 single points in our DFT code, with a search for lower electronic states (95 atoms): 2,133 s on 16 vCPUs (AMD EPYC).", "r²SCAN+rVV10 single points in our DFT code, with a search for lower electronic states and Berry phases (95 atoms): 3,124 s on 8 vCPUs (Intel Xeon).", "r²SCAN single points in our DFT code, with a search for lower electronic states and Berry phases (95 atoms): 1,860 s on 8 vCPUs (Intel Xeon).", "PBEsol single points in our DFT code, with a search for lower electronic states and Berry phases (95 atoms): 728 s on 8 vCPUs (Intel Xeon).", "LDA single points in our DFT code, with a search for lower electronic states and Berry phases (95 atoms): 382 s on 8 vCPUs (AMD EPYC 9755)."]}